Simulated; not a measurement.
{"formula": "BaGa4O7", "space_group": "P6_3/m", "property": "shifts of the vibrations at Γ with pressure", "method": {"name": "harmonic modes at Γ, from force constants by perturbation theory in r²SCAN, in cells with 2% less and more volume, with the shape and atoms relaxed", "program": "The DFT code, with our own scripts for the modes and their slopes", "known_error": "In our tests on 14 insulators without moments, half of 62 measured slopes, all under 10 cm⁻¹ per GPa, were met within 0.4, and nine in ten within 1.1."}, "notes": ["A Grüneisen parameter is −d ln ν/d ln V, and a slope is that times the frequency over the bulk modulus, both at zero pressure and 0 K.", "In our tests, two codes' Grüneisen parameters differed by up to 0.15 for lines above 170 cm⁻¹, and mostly by up to 0.4 for those from 90 to 150, and none under 90 was compared. For a line near 90 cm⁻¹ that pressure softens fast, they were −5.9 and −4.4.", "Polar modes are taken at their transverse frequencies.", "The remaining notes are on the crystal's structure and ground state.", "The gap in r²SCAN is typically 20 to 30% too narrow, by our tests."], "caution": "The crystal's structure or ground state is in some doubt; see the notes after the results.", "values": {"highest_mode_slope_cm-1_per_GPa": 9.5, "highest_mode_gruneisen_parameter": 1.75, "least_gruneisen_parameter_of_modes_from_50_cm-1": -0.33, "modes": [{"frequency_cm-1": 66, "symmetry": "E2u", "allowed_in": "neither Raman nor infrared", "gruneisen_parameter": 0.6, "slope_cm-1_per_GPa": 0.2, "kinetic_energy_and_motion": "Ga 74%, O 26%"}, {"frequency_cm-1": 76, "symmetry": "E2g", "allowed_in": "Raman", "gruneisen_parameter": 1.5, "slope_cm-1_per_GPa": 0.8, "kinetic_energy_and_motion": "Ba 92%"}, {"frequency_cm-1": 99, "symmetry": "E1u", "allowed_in": "infrared", "gruneisen_parameter": 2.0, "slope_cm-1_per_GPa": 1.3, "kinetic_energy_and_motion": "Ba 73%, Ga 20%"}, {"frequency_cm-1": 135, "symmetry": "Au", "allowed_in": "infrared", "gruneisen_parameter": 3.1, "slope_cm-1_per_GPa": 2.8, "kinetic_energy_and_motion": "Ba 70%, Ga 21%"}, {"frequency_cm-1": 136, "symmetry": "Bg", "allowed_in": "neither Raman nor infrared", "gruneisen_parameter": 2.3, "slope_cm-1_per_GPa": 2.1, "kinetic_energy_and_motion": "Ba 92%"}, {"frequency_cm-1": 148, "symmetry": "Bu", "allowed_in": "neither Raman nor infrared", "gruneisen_parameter": 1.8, "slope_cm-1_per_GPa": 1.8, "kinetic_energy_and_motion": "Ga 71%, O 29%"}, {"frequency_cm-1": 165, "symmetry": "E2g", "allowed_in": "Raman", "gruneisen_parameter": 1.2, "slope_cm-1_per_GPa": 1.3, "kinetic_energy_and_motion": "Ga 54%, O 39%"}, {"frequency_cm-1": 173, "symmetry": "Ag", "allowed_in": "Raman", "gruneisen_parameter": 1.13, "slope_cm-1_per_GPa": 1.3, "kinetic_energy_and_motion": "Ga 97%"}, {"frequency_cm-1": 174, "symmetry": "Bg", "allowed_in": "neither Raman nor infrared", "gruneisen_parameter": 1.09, "slope_cm-1_per_GPa": 1.3, "kinetic_energy_and_motion": "Ga 90%"}, {"frequency_cm-1": 175, "symmetry": "E1u", "allowed_in": "infrared", "gruneisen_parameter": 0.36, "slope_cm-1_per_GPa": 0.4, "kinetic_energy_and_motion": "O 91%"}, {"frequency_cm-1": 176, "symmetry": "E1g", "allowed_in": "Raman", "gruneisen_parameter": 0.18, "slope_cm-1_per_GPa": 0.2, "kinetic_energy_and_motion": "Ga 71%, O 29%"}, {"frequency_cm-1": 190, "symmetry": "Au", "allowed_in": "infrared", "gruneisen_parameter": 0.32, "slope_cm-1_per_GPa": 0.4, "kinetic_energy_and_motion": "Ga 71%, O 26%"}, {"frequency_cm-1": 193, "symmetry": "Bg", "allowed_in": "neither Raman nor infrared", "gruneisen_parameter": 0.46, "slope_cm-1_per_GPa": 0.6, "kinetic_energy_and_motion": "Ga 89%"}, {"frequency_cm-1": 203, "symmetry": "E2g", "allowed_in": "Raman", "gruneisen_parameter": -0.33, "slope_cm-1_per_GPa": -0.4, "kinetic_energy_and_motion": "O 88%"}, {"frequency_cm-1": 260, "symmetry": "E1g", "allowed_in": "Raman", "gruneisen_parameter": 0.88, "slope_cm-1_per_GPa": 1.5, "kinetic_energy_and_motion": "Ga 73%, O 27%"}, {"frequency_cm-1": 262, "symmetry": "E2g", "allowed_in": "Raman", "gruneisen_parameter": 0.93, "slope_cm-1_per_GPa": 1.6, "kinetic_energy_and_motion": "Ga 76%, O 24%"}, {"frequency_cm-1": 263, "symmetry": "E2u", "allowed_in": "neither Raman nor infrared", "gruneisen_parameter": 1.0, "slope_cm-1_per_GPa": 1.8, "kinetic_energy_and_motion": "Ga 89%"}, {"frequency_cm-1": 266, "symmetry": "E1u", "allowed_in": "infrared", "gruneisen_parameter": 0.86, "slope_cm-1_per_GPa": 1.5, "kinetic_energy_and_motion": "Ga 81%, O 18%"}, {"frequency_cm-1": 285, "symmetry": "Bu", "allowed_in": "neither Raman nor infrared", "gruneisen_parameter": 1.26, "slope_cm-1_per_GPa": 2.4, "kinetic_energy_and_motion": "Ga 98%"}, {"frequency_cm-1": 300, "symmetry": "Ag", "allowed_in": "Raman", "gruneisen_parameter": 1.41, "slope_cm-1_per_GPa": 2.8, "kinetic_energy_and_motion": "Ga 95%"}, {"frequency_cm-1": 332, "symmetry": "E2u", "allowed_in": "neither Raman nor infrared", "gruneisen_parameter": 0.87, "slope_cm-1_per_GPa": 1.9, "kinetic_energy_and_motion": "O 82%, Ga 18%"}, {"frequency_cm-1": 343, "symmetry": "E1g", "allowed_in": "Raman", "gruneisen_parameter": 1.36, "slope_cm-1_per_GPa": 3.1, "kinetic_energy_and_motion": "O 67%, Ga 33%"}, {"frequency_cm-1": 343, "symmetry": "E1u", "allowed_in": "infrared", "gruneisen_parameter": 0.78, "slope_cm-1_per_GPa": 1.8, "kinetic_energy_and_motion": "O 83%, Ga 17%"}, {"frequency_cm-1": 349, "symmetry": "E2g", "allowed_in": "Raman", "gruneisen_parameter": 1.24, "slope_cm-1_per_GPa": 2.9, "kinetic_energy_and_motion": "O 70%, Ga 30%"}, {"frequency_cm-1": 389, "symmetry": "Au", "allowed_in": "infrared", "gruneisen_parameter": 1.03, "slope_cm-1_per_GPa": 2.7, "kinetic_energy_and_motion": "O 55%, Ga 44%"}, {"frequency_cm-1": 421, "symmetry": "E2g", "allowed_in": "Raman", "gruneisen_parameter": 1.33, "slope_cm-1_per_GPa": 3.7, "kinetic_energy_and_motion": "O 83%, Ga 17%; stretches Ga–O"}, {"frequency_cm-1": 423, "symmetry": "E1g", "allowed_in": "Raman", "gruneisen_parameter": 1.36, "slope_cm-1_per_GPa": 3.8, "kinetic_energy_and_motion": "O 83%, Ga 17%; stretches Ga–O"}, {"frequency_cm-1": 450, "symmetry": "E1u", "allowed_in": "infrared", "gruneisen_parameter": 1.41, "slope_cm-1_per_GPa": 4.2, "kinetic_energy_and_motion": "O 90%; stretches Ga–O"}, {"frequency_cm-1": 451, "symmetry": "E2u", "allowed_in": "neither Raman nor infrared", "gruneisen_parameter": 1.43, "slope_cm-1_per_GPa": 4.3, "kinetic_energy_and_motion": "O 89%; stretches Ga–O"}, {"frequency_cm-1": 452, "symmetry": "Bg", "allowed_in": "neither Raman nor infrared", "gruneisen_parameter": 0.89, "slope_cm-1_per_GPa": 2.7, "kinetic_energy_and_motion": "O 98%"}, {"frequency_cm-1": 454, "symmetry": "Ag", "allowed_in": "Raman", "gruneisen_parameter": 0.88, "slope_cm-1_per_GPa": 2.7, "kinetic_energy_and_motion": "O 97%"}, {"frequency_cm-1": 477, "symmetry": "Bu", "allowed_in": "neither Raman nor infrared", "gruneisen_parameter": 0.84, "slope_cm-1_per_GPa": 2.7, "kinetic_energy_and_motion": "O 80%, Ga 20%"}, {"frequency_cm-1": 490, "symmetry": "Bg", "allowed_in": "neither Raman nor infrared", "gruneisen_parameter": 1.52, "slope_cm-1_per_GPa": 5.0, "kinetic_energy_and_motion": "O 98%; stretches Ga–O"}, {"frequency_cm-1": 498, "symmetry": "Ag", "allowed_in": "Raman", "gruneisen_parameter": 1.47, "slope_cm-1_per_GPa": 4.9, "kinetic_energy_and_motion": "O 98%; stretches Ga–O"}, {"frequency_cm-1": 546, "symmetry": "Au", "allowed_in": "infrared", "gruneisen_parameter": 1.29, "slope_cm-1_per_GPa": 4.7, "kinetic_energy_and_motion": "O 100%; stretches Ga–O"}, {"frequency_cm-1": 553, "symmetry": "Bu", "allowed_in": "neither Raman nor infrared", "gruneisen_parameter": 1.29, "slope_cm-1_per_GPa": 4.8, "kinetic_energy_and_motion": "O 99%; stretches Ga–O"}, {"frequency_cm-1": 598, "symmetry": "Au", "allowed_in": "infrared", "gruneisen_parameter": 1.57, "slope_cm-1_per_GPa": 6.3, "kinetic_energy_and_motion": "O 94%; stretches Ga–O"}, {"frequency_cm-1": 611, "symmetry": "E1u", "allowed_in": "infrared", "gruneisen_parameter": 1.48, "slope_cm-1_per_GPa": 6.0, "kinetic_energy_and_motion": "O 91%; stretches Ga–O"}, {"frequency_cm-1": 611, "symmetry": "E2u", "allowed_in": "neither Raman nor infrared", "gruneisen_parameter": 1.47, "slope_cm-1_per_GPa": 6.0, "kinetic_energy_and_motion": "O 91%; stretches Ga–O"}, {"frequency_cm-1": 683, "symmetry": "E2g", "allowed_in": "Raman", "gruneisen_parameter": 1.29, "slope_cm-1_per_GPa": 5.9, "kinetic_energy_and_motion": "O 93%; stretches Ga–O"}, {"frequency_cm-1": 683, "symmetry": "E1g", "allowed_in": "Raman", "gruneisen_parameter": 1.29, "slope_cm-1_per_GPa": 5.9, "kinetic_energy_and_motion": "O 93%; stretches Ga–O"}, {"frequency_cm-1": 692, "symmetry": "Bu", "allowed_in": "neither Raman nor infrared", "gruneisen_parameter": 1.16, "slope_cm-1_per_GPa": 5.3, "kinetic_energy_and_motion": "O 89%; stretches Ga–O"}, {"frequency_cm-1": 711, "symmetry": "Bg", "allowed_in": "neither Raman nor infrared", "gruneisen_parameter": 1.13, "slope_cm-1_per_GPa": 5.3, "kinetic_energy_and_motion": "O 97%; stretches Ga–O"}, {"frequency_cm-1": 715, "symmetry": "Ag", "allowed_in": "Raman", "gruneisen_parameter": 1.11, "slope_cm-1_per_GPa": 5.3, "kinetic_energy_and_motion": "O 98%; stretches Ga–O"}, {"frequency_cm-1": 794, "symmetry": "Au", "allowed_in": "infrared", "gruneisen_parameter": 1.77, "slope_cm-1_per_GPa": 9.3, "kinetic_energy_and_motion": "O 95%; stretches Ga–O"}, {"frequency_cm-1": 819, "symmetry": "Bg", "allowed_in": "neither Raman nor infrared", "gruneisen_parameter": 1.75, "slope_cm-1_per_GPa": 9.5, "kinetic_energy_and_motion": "O 93%; stretches Ga–O"}], "bulk_modulus_GPa": 150, "percent_change_of_axes_for_1_percent_of_volume": {"a": 0.33, "c": 0.35}}, "structure": {"cell": {"a": 5.08, "c": 13.707}, "sites": [["Ba", "2c", "1/3", "2/3", 0.25], ["Ga", "4e", 0, 0, 0.115], ["Ga", "4f", "1/3", "2/3", 0.5067], ["O", "2a", 0, 0, 0.25], ["O", "12i", 0.0076, 0.3557, 0.081]], "relaxed_in": "r²SCAN", "starting_structure": "a guess, made by putting other elements into another crystal's structure, and relaxing or resizing it with learned potentials"}, "ground_state": {"method": "r²SCAN", "program": "dft", "energy_above_hull_meV_per_atom": 0, "magnetic_order": "none"}, "notes_on_the_results": {"notes": ["A separate calculation of its harmonic spectrum, by frozen waves, found no imaginary mode at its own wavevectors.", "The remaining notes are on the crystal's structure and ground state.", "Learned potentials relaxed some other structures of this formula and put them higher, and DFT didn't calculate them, so one may still be lower."]}, "run_times": {"this_property": ["r²SCAN relaxation in a fixed cell, 5 runs (24 atoms, 192 k-points): from 8 s (1 step) to 22 s (4 steps) on 16 vCPUs (AMD EPYC), summing to 66 s.", "r²SCAN DFPT Γ-point phonons with their ground state, 3 runs (24 atoms, 50 k-points): 39 to 50 s each on 16 vCPUs (AMD EPYC), summing to 2.2 min.", "Together these used 53 vCPU-minutes."]}}